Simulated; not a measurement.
{"formula": "SrTiO3", "space_group": "Pm-3m", "property": "a dopant's or impurity's charge states, levels and formation energy", "of": {"defect": "In on Sr's site"}, "series": ["Guests on Sr's site in SrTiO3 (Pm-3m)", "In on Sr's site in different crystals"], "results": {"r²SCAN": {"method": {"name": "r²SCAN supercell at one k-point, searched from several starting structures in PBEsol, corrected for its size, and set against HSE06's band edges, with the energies of the states that are stable or nearly so from a larger supercell of 130 atoms", "program": "VASP 6.6.1 for the supercells and the alignment of the band edges, and our DFT code for the host's permittivities, gap in HSE06 and competing phases, with our own scripts for the search, the relaxations and the size correction", "known_error": "As it's run here, 16 levels of single donors were 0.12 eV from measured ones on average, or 39% of their mean depth. It gave no value for 4 more, which may be the harder ones. The tests of the method as it's run here weren't blind: the calculation, and our rules for which values count, were refined after results on those cases had been seen, though nothing was fitted to them. With earlier builds and no larger supercell, a blind test missed our pass mark on 20 donors, whose depths were 0.15 eV from measured ones on average (75% of the mean depth). Formation energies were checked only for 8 interstitial 3d metals in Si, and were 0.43 eV (16%) from measured ones on average, and mostly too low.", "formation_energies": "They are VASP's, all lowered by 0.01 eV, which is our DFT code's difference from it on single points at a charge of +1, each with its own elements. That is because VASP's PAW files here are lighter."}, "values": {"host_band_gap_in_HSE06_eV": 3.33, "stable_charges": [1, -1], "further_charges_may_be_stable": true, "transition_levels": [{"charges": "+1/-1", "above_valence_band_eV": 2.89, "below_conduction_band_eV": 0.44}], "formation_energy_with_fermi_level_at_valence_band_top_eV": {"+1": -1.46, "-1": 4.32}, "formation_energy_with_fermi_level_in_mid_gap_eV": 0.21, "growth_for_these_energies": {"favours_the_defect": "most", "chemical_potentials_from_elements_at_0_K_eV": {"In": -0.02, "Sr": -4.18}, "in_equilibrium_with": ["solid InO from Alexandria", "solid TiO₂ from the Materials Project"]}}, "bader_charges": {"method": "Bader's partition of r²SCAN's density in our DFT code, on VASP's structures and spins, in units of e. They are usually much smaller than formal charges.", "by_the_cell's_charge": {"+1": {"guest": 1.95, "atom_that_it_replaces": 1.63, "nearest_neighbours": [{"element": "O", "count": 6, "mean_charge": -1.31, "in_the_perfect_crystal": -1.32}]}, "−1": {"guest": 0.83, "atom_that_it_replaces": 1.63, "nearest_neighbours": [{"element": "Ti", "count": 8, "mean_charge": 2.33, "in_the_perfect_crystal": 2.34}, {"element": "O", "count": 12, "mean_charge": -1.31, "in_the_perfect_crystal": -1.32}]}}}, "second_code": {"method": "Our DFT code repeated the stable states in r²SCAN as single points on VASP's structures and spins, with its own PAW files and its own energies of the elements. It then searched each for a lower electronic state, with the spin free and the atoms held. The structures, the band edges, any change in a larger supercell and any hydrogen-like estimate are taken from the first calculation, so those aren't checked.", "levels_above_valence_band": {"(+1/−1)": {"VASP_eV": 2.89, "dft_eV": 2.9, "difference_as_percent_of_the_gap": 0.5}}, "formation_energy_from_the_elements_in_mid_gap": {"VASP_eV": 4.37, "dft_eV": 4.37, "difference_as_percent": -0.2}, "search_by_charge": {"+1": "It found no state more than 0.05 eV lower.", "−1": "It found no state more than 0.05 eV lower."}}}, "HSE06": {"method": {"name": "HSE06 supercell at one k-point, with the atoms relaxed from where r²SCAN left them after a search in PBEsol, and corrected for its size, with r²SCAN's changes of energy in a larger supercell of 130 atoms", "program": "Our DFT code, after the semilocal runs in VASP 6.6.1, with our own scripts for the search, the relaxations and the size correction", "known_error": "As it's run here, 19 levels of single donors were 0.10 eV from measured ones on average, or 32% of their mean depth. It gave no value for 1 more, which may be the harder ones. The tests of the method as it's run here weren't blind: the calculation, and our rules for which values count, were refined after results on those cases had been seen, though nothing was fitted to them. With an earlier build of VASP, no larger supercell and the atoms held, a blind test missed our pass mark on 20 donors, whose depths were 0.13 eV from measured ones on average (59% of the mean depth)."}, "values": {"host_band_gap_eV": 3.33, "stable_charges": [1, -1], "transition_levels": [{"charges": "+1/-1", "above_valence_band_eV": 2.88, "below_conduction_band_eV": 0.45}]}}, "DD-RSH-CAM": {"method": {"name": "DD-RSH-CAM supercell at one k-point, with the atoms relaxed from where r²SCAN left them after a search in PBEsol, and corrected for its size, with r²SCAN's changes of energy in a larger supercell of 130 atoms", "program": "Our DFT code, after the semilocal runs in VASP 6.6.1, with our own scripts for the search, the relaxations and the size correction", "known_error": "As it's run here, 20 levels of single donors were 0.15 eV from measured ones on average, or 50% of their mean depth, and mostly too deep. The tests of the method as it's run here weren't blind: the calculation, and our rules for which values count, were refined after results on those cases had been seen, though nothing was fitted to them. With an earlier build of VASP, no larger supercell and the atoms held, a blind test missed our pass mark on 17 donors, whose depths were 0.19 eV from measured ones on average (79% of the mean depth)."}, "values": {"host_band_gap_eV": 4.27, "stable_charges": [1, -1], "further_charges_may_be_stable": true, "transition_levels": [{"charges": "+1/-1", "above_valence_band_eV": 3.34, "below_conduction_band_eV": 0.93}]}}}, "agreement": "The functionals r²SCAN, HSE06 and DD-RSH-CAM agree that this defect can turn positive (a donor level) or negative (an acceptor level), and that it is stable at a charge of +1 and −1. A level counts here however deep it is, and needn't dope the crystal. Further charges may be stable in r²SCAN and DD-RSH-CAM. The one level that can be compared is (+1/−1): r²SCAN, HSE06 and DD-RSH-CAM put it 87%, 86% and 78% of the way up their gaps, and differ by 9% of the gap. These results aren't independent: the hybrids start from r²SCAN's structures and spins, or from each other's, and try no other charge, and r²SCAN takes HSE06's band edges.", "formation_energy_from_the_elements_in_mid_gap": {"about": "The guest comes from its element at 0 K, and any atom that it replaces returns to its own, so no compound limits their chemical potentials. The Fermi level is in the middle of HSE06's gap, and each method has its own lowest charge there. The elements have r²SCAN's structures and magnetic orders in each method, but for weak moments and moves worth under 0.05 eV, and any change that r²SCAN found in a larger supercell is added in each. Unless it's noted otherwise, the r²SCAN and rev-vdW-DF2 values are VASP's, shifted by our DFT code's difference from it on single points in r²SCAN. The HSE06 value comes from the same code and supercells as its levels, with no dispersion forces. The rev-vdW-DF2 value comes from single points in VASP on r²SCAN's structures and spins, at each charge within 0.5 eV of the lowest in r²SCAN. HSE06's and rev-vdW-DF2's formation energies haven't been checked against measurements.", "r²SCAN": {"program": "VASP, shifted towards our DFT code", "charge": 1, "energy_eV": 4.37}, "HSE06": {"program": "our DFT code", "charge": 1, "energy_eV": 4.4, "by_charge_with_fermi_level_at_valence_band_top_eV": {"+1": 2.73, "−1": 8.49}}, "rev-vdW-DF2": {"program": "VASP, shifted towards our DFT code", "charge": 1, "energy_eV": 4.48}, "agreement": {"on_the_sign": "they agree", "spread_eV": 0.11, "spread_as_percent_of_the_mean_size": 2}}, "explaining_quantities": {"about": "These are for the first supercell, and the charges that came out stable, except those whose energy is only an estimate. Each functional relaxes from the last one's structure, and stops once it's predicted to gain under 8 meV more (16 in r²SCAN, after its first step), so distances may be a few hundredths of an Å off its own minimum, or still the last one's. One k-point can split bonds that should be equal, by as much as 6% for a soft centre in a narrow gap, and so a splitting of that size doesn't show a real distortion. A guest's move off its site may be false too. Orbitals are Kohn–Sham ones at the supercell's one k-point, which misses the band edges, and count from that functional's own valence-band top with no correction for the cell's charge, so they aren't transition levels. The nearest atoms needn't all be bonded.", "host_band_edges_on_r²SCAN's_structure_with_the_mean_potentials_aligned": {"r²SCAN": {"valence_band_top_eV": 0.0, "conduction_band_bottom_eV": 2.24}, "HSE06": {"valence_band_top_eV": -0.7, "conduction_band_bottom_eV": 2.63}}, "r²SCAN": {"moments_and_shares": "within VASP's atomic spheres", "nearest_atoms_of_the_replaced_atom_Å": {"O": [2.76, 2.76, 2.76, 2.76, 2.76, 2.76, 2.76, 2.76, 2.76, 2.76, 2.76, 2.76]}, "by_charge": {"+1": {"nearest_atoms_Å": {"O": [2.24, 2.25, 2.26, 2.32, 2.34, 2.35, 3.06, 3.08, 3.08, 3.24, 3.24], "Ti": [3.04]}, "guest_off_its_site_Å": 0.44, "largest_move_of_a_host_atom_Å": 0.58, "the_cell's_moment_μB": 0, "highest_filled_orbital": {"eV": -0.37, "percent_on_the_guest": 0}, "lowest_empty_orbital": {"eV": 2.66, "percent_on_the_guest": 1}}, "-1": {"no_atom_moved_in_this_functional": true, "nearest_atoms_Å": {"O": [2.78, 2.82, 2.82, 2.83, 2.83, 2.83, 2.84, 2.84, 2.85, 2.86, 2.86, 2.89]}, "guest_off_its_site_Å": 0.02, "largest_move_of_a_host_atom_Å": 0.11, "the_cell's_moment_μB": 0, "highest_filled_orbital": {"eV": 1.65, "percent_on_the_guest": 56}, "lowest_empty_orbital": {"eV": 2.63, "percent_on_the_guest": 0}}}}, "HSE06": {"moments_and_shares": "Hirshfeld's and Voronoi's, in our DFT code", "nearest_atoms_of_the_replaced_atom_Å": {"O": [2.76, 2.76, 2.76, 2.76, 2.76, 2.76, 2.76, 2.76, 2.76, 2.76, 2.76, 2.76]}, "by_charge": {"+1": {"nearest_atoms_Å": {"O": [2.26, 2.27, 2.28, 2.28, 2.29, 2.31, 3.07, 3.11, 3.11, 3.29], "Ti": [3.01, 3.28]}, "guest_off_its_site_Å": 0.46, "largest_move_of_a_host_atom_Å": 0.58, "the_cell's_moment_μB": 0, "highest_filled_orbital": {"eV": -0.46, "percent_on_the_guest": 0}, "lowest_empty_orbital": {"eV": 3.93, "percent_on_the_guest": 8}}, "-1": {"nearest_atoms_Å": {"O": [2.8, 2.83, 2.83, 2.84, 2.84, 2.84, 2.85, 2.85, 2.86, 2.86, 2.86, 2.9]}, "guest_off_its_site_Å": 0.01, "largest_move_of_a_host_atom_Å": 0.12, "the_cell's_moment_μB": 0, "highest_filled_orbital": {"eV": 1.91, "percent_on_the_guest": 51}, "lowest_empty_orbital": {"eV": 3.73, "percent_on_the_guest": 0}}}}, "DD-RSH-CAM": {"moments_and_shares": "Hirshfeld's and Voronoi's, in our DFT code", "nearest_atoms_of_the_replaced_atom_Å": {"O": [2.76, 2.76, 2.76, 2.76, 2.76, 2.76, 2.76, 2.76, 2.76, 2.76, 2.76, 2.76]}, "by_charge": {"+1": {"nearest_atoms_Å": {"O": [2.24, 2.26, 2.28, 2.29, 2.31, 2.33, 3.06, 3.09, 3.09], "Ti": [2.99, 3.28, 3.29]}, "guest_off_its_site_Å": 0.49, "largest_move_of_a_host_atom_Å": 0.54, "the_cell's_moment_μB": 0, "highest_filled_orbital": {"eV": -0.43, "percent_on_the_guest": 0}, "lowest_empty_orbital": {"eV": 4.78, "percent_on_the_guest": 23}}, "-1": {"nearest_atoms_Å": {"O": [2.8, 2.84, 2.84, 2.84, 2.84, 2.84, 2.85, 2.85, 2.85, 2.86, 2.86, 2.89]}, "guest_off_its_site_Å": 0.01, "largest_move_of_a_host_atom_Å": 0.12, "the_cell's_moment_μB": 0, "highest_filled_orbital": {"eV": 2.27, "percent_on_the_guest": 53}, "lowest_empty_orbital": {"eV": 4.68, "percent_on_the_guest": 0}}}}}, "structure": {"host": {"relaxed_in": "r²SCAN", "relaxed_by": "our DFT code", "cell": {"a": 3.907}, "sites": [["Sr", "1a", 0, 0, 0], ["Ti", "1b", 0.5, 0.5, 0.5], ["O", "3c", 0, 0.5, 0.5]], "starting_structure": "a measured one from the Crystallography Open Database"}, "defect_in_r²SCAN": {"supercell_vectors_Å": [[3.907, 7.813, 3.907], [3.907, 3.907, -7.813], [-3.907, 7.813, -3.907]], "the_16_nearest_atoms_from_the_guest_by_charge_Å": {"+1": [["O", -1.29, -0.28, 1.81], ["O", 1.81, 1.3, 0.3], ["O", 0.3, -1.81, -1.31], ["O", -1.79, -0.25, -1.46], ["O", 0.26, 1.48, -1.8], ["O", -1.48, 1.81, 0.26], ["Ti", -1.76, 1.75, -1.75], ["O", -1.82, -2.45, 0.27], ["O", 2.45, -0.26, -1.85], ["O", 0.29, 1.87, 2.44], ["O", 0.31, -2.39, 2.16], ["O", 2.42, -2.12, 0.31], ["Ti", -1.69, 1.72, 2.22], ["Ti", 2.2, 1.69, -1.75], ["O", 2.17, -0.28, 2.45], ["Ti", -1.73, -2.22, -1.69]], "-1": [["O", 0.02, -1.96, -1.97], ["O", -1.97, 2.02, 0.02], ["O", -1.96, 0.01, 2.03], ["O", -2.01, -1.98, 0.02], ["O", 0.02, 1.99, -2.01], ["O", 0.01, -2.01, 2.0], ["O", 2.0, 2.02, 0.01], ["O", 2.04, -1.98, 0.01], ["O", -2.03, 0.01, -2.0], ["O", 2.05, 0.02, -1.99], ["O", 2.0, 0.02, 2.04], ["O", 0.01, 2.04, 2.04], ["Ti", -1.94, -1.96, -1.94], ["Ti", -1.94, 1.95, -1.95], ["Ti", -1.94, -1.94, 1.96], ["Ti", 1.96, -1.94, -1.94]]}}}, "notes": {"on all the methods": ["The perfect crystal gains by a distortion that a defect or a carrier set off in another calculation, so it is probably unstable at 0 K. These numbers count from the undistorted form, and a state whose cell has taken up that distortion comes out too low.", "Charges from +1 to −1 were calculated, in a supercell of 60 atoms whose images lie 9.6 Å apart. There, at one mean-value k-point, away from Γ, VASP relaxed 37 defect structures with PBEsol, and then, with r²SCAN, the best at each charge that the defect held. A relaxation stops, often at its first step in the second functional, once it is predicted to gain under 4 meV more in the first or 8 meV in the second (16 after its first step), and that gain is counted. One that runs out of steps may have up to 50 meV left. The size correction (after Kumagai and Oba) uses a static permittivity taken as over 200. In our DFT code's perturbation theory with r²SCAN a polar vibration is imaginary, at 91i cm⁻¹, so the crystal has no static permittivity of its own, and that vibration is taken as real and very soft. Of the structures in PBEsol, 20 began from random distortions, at charges of +1, 0 and −1. Where PBEsol left other forms near the best there, the lowest few were relaxed in r²SCAN too. Last, three in PBEsol began from the best structure of a nearby charge. That stage, with its finds carried to nearby charges, lowered the first supercell's own state by 0.10 eV at +1. Since the first supercell's size can decide between close structures, one more of them, at a charge of −1, was relaxed in r²SCAN in a larger one too. No clearly lower state came of that.", "Only the nearest neighbours are listed, so longer bonds may be left out.", "Every value leaves out spin–orbit coupling, which in r²SCAN narrows the host's gap by 0.02 eV (1%).", "The host was relaxed with its symmetry kept. On a coarser k-mesh that both codes took, VASP's gap with the supercell's PAW files differs from our DFT code's in HSE06 by −0.077 eV (−2.3%), and in DD-RSH-CAM by −0.089 eV (−2.1%). The conduction-band bottom is set by our DFT code's gap, so depths below it from VASP's cells would change by as much against VASP's own.", "DD-RSH-CAM's share of exact exchange comes from the electronic permittivity in r²SCAN, and wasn't made self-consistent. Fitted to the screening in the random-phase approximation on r²SCAN's bands, its inverse range is 1.43 Å⁻¹.", "The search can still miss a lower structure. In 91 settled defects of a random sample, twelve further random starting structures at each charge that they held lowered the least energy at some Fermi level by over 0.1 eV in 11, in r²SCAN's first supercell. The median of those falls was 0.4 eV (17% of the gap), and the largest 1.9 eV. Counting unstable charges too, 27 of 424 states fell by over 0.1 eV. This record's values include no such further random structures.", "At a charge of +1, the stage with random starts replaced the search's earlier state, for a gain of under 0.5 eV. That earlier state didn't go on to any larger supercell or hybrid, where it could be the lower. ", "To scale any error here, 0.1 eV is 3% of this crystal's gap in HSE06. The tests and other runs of ours that the methods' notes cite mostly used earlier builds of the programs."], "on r²SCAN": ["Aligned by the mean electrostatic potential, HSE06's valence-band top lies 0.70 eV below r²SCAN's, and its conduction-band bottom 0.39 eV above r²SCAN's, whose gap is 2.24 eV with the supercell's settings. Unless it is said below, a deep level stays put while those edges move, so its depth changes by that edge's shift.", "With r²SCAN, VASP also relaxed the states that are stable or nearly so in a larger supercell, of 130 atoms whose images lie 12.4 Å apart, and corrected them likewise. That changed their energies by −0.08 eV at +1, −0.02 eV at 0, −0.02 eV at 0 with the electron trapped and −0.02 eV at −1. The results include those changes, while the structures and the relaxation that follows a capture are the first cell's. Any other charge takes the change of the nearest one that was repeated without a trapped carrier. Counting from the valence-band top, the first cell alone gave (+1/−1) at 2.86 eV.", "The level (+1/−1) takes more than one electron at once, but there the charge 0 lies 0.09 eV higher with its electron self-trapped (and its self-interaction taken out), so near that a negative U isn't shown.", "At a charge of +1, it has 6 O at 2.24 to 2.35 Å, where Sr had 12 O at 2.76 Å (of which 6 O are now 3.06 to 3.29 Å away), and lies 0.4 Å off the site. At a charge of −1, it has 12 O at 2.78 to 2.89 Å and 8 Ti at 3.38 Å, where Sr had 12 O at 2.76 Å and 8 Ti at 3.38 Å.", "The following capture's numbers are only for information, and aren't settled, since one of its two states is never stable. At a charge of 0 the defect can capture a hole from the valence-band top, which frees 2.98 eV. The atoms then move, by 4.9 amu^½ Å in mass-weighted distance, and give 1.22 eV to phonons, so the emission peaks at 1.75 eV. Of that relaxation, 0.40 eV is the correction for the cell's size, mostly for the ions' polarisation beyond it. The motion and its forces are only those within the cell. By the forces that set off that motion, the phonons' mean energy is 41 meV, and so the Huang–Rhys factor is 30. That makes the band 0.53 eV wide at half its height in the cold, and 0.65 eV at 300 K. The two states' parabolas cross 0.63 eV up, which is the classical barrier to capture without light. Any error in HSE06's gap passes into these energies. This capture is at the level (+1/0), 2.98 eV above the valence-band top and 0.35 eV below the conduction-band bottom. That isn't among the levels above, since the state at a charge of 0 misses being stable by 0.09 eV where it comes nearest. In that state the electron traps itself. 50% of its orbital is on one In. The In's 6 bonds to O, of 2.24 to 2.35 Å, lengthen by between 0.10 and 0.90 Å. The In moves 0.57 Å relative to those neighbours.", "With the Fermi level at the valence-band top, the formation energy is 1.52 eV at a charge of 0. By these runs that charge is never stable.", "O₂ is taken as no richer than at 1000 K and 1 bar, and all else is at 0 K. With the Fermi level less than 1.46 eV above the valence-band top its energy is below zero, so it would form until it had pushed the Fermi level back.", "In such a compound of Ti, HSE06's gap may be too wide as well as too narrow, and the levels' depths err with it. The edges' error also passes into the formation energies of charged states, and of those with a shallow or localised carrier.", "The chemical potentials rest on energies at 0 K in r²SCAN, by our DFT code, of the elements, the host and any competing phases, each relaxed within its symmetry and searched for lower magnetic states in small cells. Those phases were picked from lists of known and predicted crystals by earlier calculations and learned potentials' estimates, so one may have been missed. Unmeasured cells that seem to be only the host with a little of the guest weren't counted.", "The formation energy depends only on the difference between the two chemical potentials, and other pairs may give the same.", "The potentials depend on a compound of which our lists have no measured structure. If it isn't really so stable, the defect would usually cost less."], "on HSE06": ["Our DFT code then relaxed the perfect cell and four of the defect's structures in HSE06, on the same lattice. The perfect cell's atoms hardly moved. The valence-band top is the perfect cell's highest level, moved by HSE06's step from its k-point to the true top, and the gap of 3.3 eV is HSE06's by our DFT code.", "At each structure's end our DFT code searched for a lower electronic state, with the net spin free. The atoms were held in that search, so it can miss a state that is lower only once they have moved. For the states that count it found none more than 0.03 eV lower.", "With r²SCAN, VASP also relaxed the states that are stable or nearly so in a larger supercell, of 130 atoms whose images lie 12.4 Å apart, and corrected them likewise. That changed their energies by −0.08 eV at +1, −0.02 eV at 0 and −0.02 eV at −1. HSE06 wasn't run in that cell, and its energies at those charges are given the same changes. Any other charge takes the change of the nearest one that was repeated without a trapped carrier. Where its own electron is spread and not trapped, that state takes the change of the one without it.", "As the Fermi level rises through the gap, the defect's charge goes from +1 to −1. (+1/−1) lies 2.88 eV above the valence-band top and 0.45 eV below the conduction-band bottom. It takes more than one electron at once (negative U), and there the charge 0 lies 0.14 eV higher.", "Counting from the valence-band top, the study from r²SCAN's energies, in the same gap, has (+1/−1) at 2.89 eV.", "At a charge of +1, it has 6 O at 2.26 to 2.31 Å, where Sr had 12 O at 2.76 Å (of which 6 O are now 3.07 to 3.34 Å away), and lies 0.5 Å off the site. At a charge of −1, it has 12 O at 2.80 to 2.90 Å and 8 Ti at 3.38 Å, where Sr had 12 O at 2.76 Å and 8 Ti at 3.38 Å.", "The defect's own relaxation in HSE06 gained 0.11 eV at +1, 0.11 eV at 0 and 0.00 eV at −1.", "The following capture's numbers are only for information, and aren't settled, since one of its two states isn't counted as stable. At a charge of −1 the defect can capture a hole from the valence-band top, which frees 2.74 eV. The atoms then move, by 5.9 amu^½ Å in mass-weighted distance, and give 1.18 eV to phonons, so the emission peaks at 1.57 eV. Of that relaxation, 0.39 eV is the correction for the cell's size, mostly for the ions' polarisation beyond it. The motion and its forces are only those within the cell. By the forces that set off that motion, the phonons' mean energy is 44 meV, and so the Huang–Rhys factor is 27. That makes the band 0.53 eV wide at half its height in the cold, and 0.64 eV at 300 K. The two states' parabolas cross 0.52 eV up, which is the classical barrier to capture without light. Any error in HSE06's gap passes into these energies. This capture is at the level (0/−1), 2.74 eV above the valence-band top and 0.59 eV below the conduction-band bottom. That isn't among the levels above, since the state at a charge of 0 misses being stable by 0.14 eV where it comes nearest. In that state, with one unpaired electron and 53% of the atoms' spin on one In, it has 6 O at 2.24 to 2.63 Å, where Sr had 12 O at 2.76 Å (of which 6 O are now 3.03 to 3.31 Å away), and lies 0.5 Å off the site.", "In such a compound of Ti, HSE06's gap may be too wide as well as too narrow, and the levels' depths err with it."], "on DD-RSH-CAM": ["Our DFT code then relaxed the perfect cell and four of the defect's structures in DD-RSH-CAM, on the same lattice. The perfect cell's atoms hardly moved. The valence-band top is the perfect cell's highest level, moved by DD-RSH-CAM's step from its k-point to the true top, and the gap of 4.3 eV is DD-RSH-CAM's by our DFT code. DD-RSH-CAM's share of exact exchange falls from 100% at short range to 18% at long range, which is the inverse of the crystal's electronic permittivity, and is half way between at 0.3 Å. Where a band edge is made of d levels whose shell isn't full, DD-RSH-CAM's gap can be far too wide: by 1 to 3 eV in the monoxides from MnO to NiO (Liu et al., 2020, J. Phys.: Condens. Matter 32, 015502). In our tests it is 0.7 eV too wide in TiO₂, whose shell is empty, and in LiCoO₂, whose cobalt has no moment, it is 6.5 eV where HSE06 gives 4.2.", "At each structure's end our DFT code searched for a lower electronic state, with the net spin free. The atoms were held in that search, so it can miss a state that is lower only once they have moved. For the states that count it found none more than 0.03 eV lower.", "With r²SCAN, VASP also relaxed the states that are stable or nearly so in a larger supercell, of 130 atoms whose images lie 12.4 Å apart, and corrected them likewise. That changed their energies by −0.08 eV at +1, −0.02 eV at 0 and −0.02 eV at −1. DD-RSH-CAM wasn't run in that cell, and its energies at those charges are given the same changes. Any other charge takes the change of the nearest one that was repeated without a trapped carrier. Where its own electron is spread and not trapped, that state takes the change of the one without it.", "As the Fermi level rises through the gap, the defect's charge goes from +1 to −1. (+1/−1) lies 3.34 eV above the valence-band top and 0.93 eV below the conduction-band bottom. It takes more than one electron at once, but there the charge 0 lies 0.05 eV higher, so near that a negative U isn't shown.", "Counting from the valence-band top, the study from r²SCAN's energies, in HSE06's gap of 3.3 eV, has (+1/−1) at 2.89 eV. That puts (+1/−1) 0.44 eV below HSE06's conduction-band bottom.", "At a charge of +1, it has 6 O at 2.24 to 2.33 Å, where Sr had 12 O at 2.76 Å (of which 6 O are now 3.06 to 3.34 Å away), and lies 0.5 Å off the site. At a charge of −1, it has 12 O at 2.80 to 2.89 Å and 8 Ti at 3.38 Å, where Sr had 12 O at 2.76 Å and 8 Ti at 3.38 Å.", "The defect's own relaxation in DD-RSH-CAM gained 0.13 eV at +1, 0.19 eV at 0 and 0.01 eV at −1.", "The following capture's numbers are only for information, and aren't settled, since one of its two states isn't counted as stable. At a charge of −1 the defect can capture a hole from the valence-band top, which frees 3.29 eV. The atoms then move, by 6.1 amu^½ Å in mass-weighted distance, and give 1.19 eV to phonons, so the emission peaks at 2.10 eV. Of that relaxation, 0.40 eV is the correction for the cell's size, mostly for the ions' polarisation beyond it. The motion and its forces are only those within the cell. By the forces that set off that motion, the phonons' mean energy is 44 meV, and so the Huang–Rhys factor is 27. That makes the band 0.54 eV wide at half its height in the cold, and 0.65 eV at 300 K. The two states' parabolas cross 0.92 eV up, which is the classical barrier to capture without light. Any error in DD-RSH-CAM's gap passes into these energies. This capture is at the level (0/−1), 3.29 eV above the valence-band top and 0.98 eV below the conduction-band bottom. That isn't among the levels above, since the state at a charge of 0 misses being stable by 0.05 eV where it comes nearest. In that state, with one unpaired electron and 55% of the atoms' spin on one In, it has 6 O at 2.23 to 2.76 Å, where Sr had 12 O at 2.76 Å (of which 6 O are now 2.97 to 3.33 Å away), and lies 0.6 Å off the site."]}, "run_times": ["HSE06 single point, with a search for lower states, in our DFT code, 2 runs (60 atoms): 207 to 274 s each on 8 vCPUs (AMD EPYC, Intel Xeon).", "HSE06 relaxation, with a search for lower states, in our DFT code, 5 runs (60 atoms): 83 to 1,469 s each on 8 vCPUs (AMD EPYC, Intel Xeon).", "HSE06 band edges of the host in our DFT code (5 atoms): 6 s on 16 vCPUs (AMD EPYC).", "DD-RSH-CAM single point, with a search for lower states, in our DFT code, 2 runs (60 atoms): 386 to 926 s each on 8 vCPUs (AMD EPYC, Intel Xeon).", "DD-RSH-CAM relaxation, with a search for lower states, in our DFT code, 6 runs (60 atoms): 120 to 955 s each on 8 vCPUs (AMD EPYC, Intel Xeon).", "DD-RSH-CAM band edges of the host in our DFT code (5 atoms): 7 s on 16 vCPUs (AMD EPYC).", "HSE06 single point of a reference in our DFT code, 2 runs (1 atoms): 17 to 26 s each on 8 vCPUs (AMD EPYC).", "r²SCAN single point, with a search for lower states, in our DFT code, 3 runs (60 atoms): 30 to 43 s each on 8 vCPUs (AMD EPYC).", "r²SCAN single point of a reference in our DFT code, 2 runs (1 atoms): 3 to 4 s each on 8 vCPUs (AMD EPYC)."]}